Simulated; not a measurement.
{"formula": "BaPbF6", "space_group": "R-3", "property": "point defect", "of": {"defect": "Ba on Pb's site"}, "method": {"name": "r²SCAN supercell at one k-point, searched from several starting structures in PBEsol, corrected for its size, and set against HSE06's band edges", "program": "VASP 6.6.1, with our DFT code for the band edges and the permittivity, and pydefect 0.10.1 for the correction"}, "notes": ["Charges from +4 to −2 were calculated, in a supercell of 64 atoms whose images lie 10.0 Å apart. There, at one mean-value k-point, away from Γ, VASP relaxed 27 defect structures with PBEsol, and then, with r²SCAN, the best at each charge that the defect held. A relaxation stops, often at its first step in the second functional, once it is predicted to gain under 4 meV more in the first or 8 meV in the second, and that gain is counted. One that runs out of steps may have up to 50 meV left. The size correction (after Kumagai and Oba) uses a static permittivity of 9.2 to 9.9 by axis.", "Each charge's spin was chosen at a k-point that splits degenerate levels, and in PBEsol unless another came close there, so a higher one may be the true one. Only the nearest neighbours are listed, so longer bonds may be left out.", "The remaining notes are on the crystal's structure and ground state.", "The gap of a halide in r²SCAN is typically 25 to 35% too narrow, by our tests."], "caution": "Some of these results are doubtful; see the notes after them.", "structure": {"cell": {"a": 7.449, "c": 7.517}, "sites": [["Ba", "3a", 0, 0, 0], ["Pb", "3b", 0, 0, 0.5], ["F", "18f", 0.059, 0.2379, 0.6768]], "relaxed_in": "r²SCAN", "starting_structure": "a calculated one from the Materials Cloud three-dimensional crystals database, as copied in the data set Massive Atomic Diversity"}, "values": {"stable_charges": null, "transition_levels": null, "formation_energy_with_fermi_level_at_valence_band_top_eV": null, "formation_energy_with_fermi_level_in_mid_gap_eV": null}, "ground_state": {"method": "r²SCAN", "program": "our DFT code", "energy_above_hull_meV_per_atom": 0, "magnetic_order": "none"}, "notes_on_the_results": {"notes": ["The band edges are HSE06's, by our DFT code, 5.4 eV apart. Aligned by the mean electrostatic potential, HSE06's valence-band top lies 0.98 eV below r²SCAN's, and its conduction-band bottom 0.37 eV above r²SCAN's, whose gap is 4.01 eV with the supercell's settings. These values leave out spin–orbit coupling, which widens the ground state's gap by 0.02 eV. Unless it is said below, a deep level stays put while those edges move, so its depth changes by that edge's shift.", "The defect's levels aren't settled, since at a charge of +2 and 0 a run didn't finish or didn't settle, and at a charge of +4 the whole cell rearranged. Started from the same rearrangement, the perfect supercell gains nothing that matters in PBEsol, so the rearrangement is the defect's own, and reaches too far for this cell.", "The study goes on without counting those runs of the defect, so none of the numbers below is settled. That leaves no calculated state at a charge of +4, though one there may be stable. It may lie far lower, so any formation energy below may be far too high, and any charge beyond those that were calculated is a guess. As the Fermi level rises through the gap, the defect's charge goes from +3 to +2, then +1, then 0, then −1, then −2. (+3/+2) lies 1.23 eV above the valence-band top and 4.13 eV below the conduction-band bottom. (+2/+1) lies 1.36 eV above the valence-band top and 4.00 eV below the conduction-band bottom. (+1/0) lies 1.65 eV above the valence-band top and 3.71 eV below the conduction-band bottom. (0/−1) lies 2.01 eV above the valence-band top and 3.35 eV below the conduction-band bottom. (−1/−2) lies 2.80 eV above the valence-band top and 2.56 eV below the conduction-band bottom.", "At a charge of −2, it has 6 F at 2.54 Å, where Pb had 6 F at 2.08 Å. At a charge of −1, with one unpaired electron and 93% of the atoms' spin on six F and one Ba, it has 6 F at 2.48 Å, where Pb had 6 F at 2.08 Å. At a charge of 0, with two unpaired electrons and 88% of the atoms' spin on six F and one Ba, it has 6 F at 2.44 Å, where Pb had 6 F at 2.08 Å. At a charge of +1, with one unpaired electron and 84% of the atoms' spin on six F, it has 7 F at 2.44 to 2.92 Å, where Pb had 6 F at 2.08 Å, and lies 0.4 Å off the site, and one F atom has moved 1.0 Å away from the defect's site. At a charge of +2, with four unpaired electrons and 83% of the atoms' spin on eight F, it has 6 F at 2.44 to 2.76 Å, where Pb had 6 F at 2.08 Å, and lies 0.3 Å off the site, and one F atom has moved 0.9 Å away from the defect's site.", "Formation energy, not settled: 4.86 eV with the Fermi level in mid-gap (1.29 eV at the valence-band top and −0.38 eV at the conduction-band bottom), under the conditions of growth that favour the defect most, with chemical potentials, counted from the elements at 0 K, of −10.76 eV for Ba and −6.40 eV for Pb, in equilibrium with F₂ gas at 1000 K and 1 bar and solid Ba₂PbF₈ (structure by analogy). Under the conditions that favour it least, it costs 0.85 eV more. Where the energy is below zero, the defect would form until it had moved the Fermi level.", "At a charge of −2 the defect can capture a hole from the valence-band top, which frees 2.80 eV. Its luminescence isn't settled, since its levels aren't, so these numbers are only for information. The atoms then move, by 2.2 amu^½ Å in mass-weighted distance, and give 0.78 eV to phonons, so the emission peaks at 2.02 eV. Of that relaxation, 0.48 eV is the correction for the cell's size, mostly for the ions' polarisation beyond it. The motion and its forces are only those within the cell. By the forces that set off that motion, the phonons' mean energy is 34 meV, and so the Huang–Rhys factor is 23. That makes the band 0.38 eV wide at half its height in the cold, and 0.51 eV at 300 K. The two states' parabolas cross 1.3 eV up, which is the classical barrier to capture without light. Any error in HSE06's gap passes into these energies.", "At a charge of +4, +2 and 0 at least one starting structure didn't settle, or rearranged the whole cell, and is left out. The spin isn't settled, since with one unpaired electron the charge of +3 lies only about 0.12 eV higher than with three. Not every starting structure settled in the search for a distortion that traps a hole at a charge of −2, so a lower state at a charge of −1 may have been missed.", "These further numbers aren't settled. A state at a charge of +4 isn't counted, since the whole cell rearranged. If it is counted, then by r²SCAN's own states, at +4, +3, +2, +1, 0, −1 and −2, (+4/+3) lies 0.42 eV above the valence-band top. At a charge of −1 the search for a trapped hole found one that is bound by 3.70 eV, but without the hole that structure relaxes in PBEsol to 0.34 eV below the counted one at −2. The distortion that traps the hole costs 1.66 eV, so that its light would peak at 0.00 eV."], "on_the_method": {"known_error": "This sort of defect wasn't checked systematically, but donors' levels deeper than 0.1 eV were 0.4 eV from measured ones on average, and anion vacancies' 0.6 eV; formation energies were 0.5 eV off for Schottky and Frenkel pairs, nearly all in halides, and a like calculation of neutral oxygen vacancies was 0.8 eV off."}}, "run_times": {"this_property": ["Our DFT code, r²SCAN single point (8 atoms, 81 k-points): 6 s on 4 vCPUs (AMD EPYC).", "Our DFT code, HSE06 single point with band energies (8 atoms, 54 k-points, bands at 2 k-points): 19 s on 16 vCPUs (AMD EPYC).", "Our DFT code, r²SCAN single point with band energies (8 atoms, 160 k-points, bands at 4 k-points): 8 s on 4 vCPUs (AMD EPYC).", "Our DFT code, r²SCAN DFPT Γ-point phonons, permittivity and Born charges with their ground state (8 atoms, 81 k-points, further k-points of its own for the field's response): 16 s on 16 vCPUs (AMD EPYC).", "pydefect, finite-size charge corrections, 41 runs: 2 to 4 s each on 4 vCPUs, summing to 1.7 min.", "Its runs, timed or not, include those on the perfect crystal, and any on an element, but not those behind its hull of competing phases."]}}